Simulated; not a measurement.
{"formula": "Sr2CoTeO6", "space_group": "P-1", "property": "refractive index and optical absorption", "method": {"name": "r²SCAN+U by independent particles, moved to HSE06's gap, without excitons, local fields, phonons or spin–orbit coupling", "program": "dft", "known_error": "We have no test on magnets, and in our tests on 54 other crystals with direct gaps over 1.2 eV, it missed the refractive index measured below the gap by 3% on average."}, "notes": ["In a magnet one shift for all transitions is crude, and those within an ion's own shell, which colour many such crystals, are missing. If p, d or f levels of Te form a band edge, spin–orbit coupling mixes them, which can brighten a weak or forbidden transition, though not one that parity forbids, and can shrink the spread between polarisations.", "The onsets share the error of HSE06's gap. In our tests on 44 magnetic insulators of 3d metals, HSE06 missed the measured gap, mostly an edge of absorption, by 0.7 eV on average, and was usually too wide.", "The remaining notes are on the crystal's structure and ground state.", "In our tests on oxides, the gap in r²SCAN with a U missed measured ones by 0.5 eV on average, and was about as often too wide as too narrow.", "r²SCAN+U can choose the wrong magnetic order, or give one to a crystal that really has none.", "With a U, an order of the d orbitals can distort a crystal far more than it really does."], "structure": {"cell": {"a": 5.603, "b": 5.613, "c": 5.614, "alpha": 60.35, "beta": 60.73, "gamma": 60.29}, "sites": [["Sr", "2i", 0.2481, 0.2507, 0.2528], ["Co", "1a", 0, 0, 0], ["Te", "1h", 0.5, 0.5, 0.5], ["O", "2i", 0.2196, 0.3017, 0.7203], ["O", "2i", 0.2454, 0.7829, 0.6956], ["O", "2i", 0.3176, 0.7368, 0.2037]], "relaxed_in": "r²SCAN+U (U = 2.3 eV on Co)", "starting_structure": "a calculated one from the Alexandria database"}, "values": {"refractive_index_at_long_wavelengths": 1.95, "electronic_permittivity": 3.81, "refractive_index_at_589_nm": 1.99, "refractive_index_at_589_nm_by_polarisation": {"at 30° from c": 1.98, "at 50° from b": 1.99, "at 56° from a": 2.0}, "birefringence_at_long_wavelengths": 0.017, "birefringence_at_589_nm": 0.018, "abbe_number": 32, "onset_of_direct_absorption_at_1_per_μm_eV": 4.25, "onset_above_band_gap_eV": 1.02, "onset_of_direct_absorption_at_10_per_μm_eV": 4.81, "direct_absorption_at_589_nm_per_μm": 0, "efficiency_of_an_ideal_solar_cell_0.5_μm_thick_by_direct_absorption_percent": 0.2}, "ground_state": {"method": "r²SCAN+U", "program": "dft", "energy_above_hull_meV_per_atom": 0, "magnetic_order": "antiferromagnetic"}, "notes_on_the_results": {"notes": ["Every transition is moved up by 0.78 eV, which makes the least direct gap 3.30 eV, as in HSE06. The band gap in HSE06 is 3.23 eV, and without phonons nothing is absorbed between the two.", "The transition across r²SCAN+U's least direct gap is forbidden or nearly so: its Kane energy 2|p|²/m is under 0.01 eV. The first transition at that point whose mean Kane energy is 1 eV or more lies 1.30 eV higher.", "Direct absorption that is under 1 per μm, but can still matter in a thick piece, begins at the least direct gap of 3.30 eV.", "Some polarisation reaches 1 per μm at 4.17 eV, and at 4.29 eV all of them do, a spread of 0.12 eV. The first polarisation lies at 58° from a and the last at 33° from a, 90° apart.", "Up to 10 eV, the mean ε₂, smoothed, has a peak of 2.7 at 5.3 eV.", "The remaining notes are on the crystal's structure and ground state.", "The crystal's relaxation began in space group C2/m with 10 atoms in the primitive cell, and didn't keep that symmetry."]}, "run_times": {"this_property": ["HSE06 single point with band energies (20 atoms, 36 k-points, bands at 6 k-points, spin-polarised): 83 s on 16 vCPUs (AMD EPYC).", "r²SCAN+U single point with independent-particle optics, 2 runs (20 atoms, 196 k-points, spin-polarised): 1.9 min (1 k-point for the optics, 61 empty bands) and 43 min (87 empty bands) on 16 vCPUs.", "Together these used 12 vCPU-hours."]}}